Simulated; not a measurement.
{"formula": "Sc5Ni2Ir", "space_group": "I4/mcm", "property": "relaxed structure and formation energy", "method": {"name": "r²SCAN", "program": "dft", "known_error": "On alloys and other crystals with few anions or none in our tests, it missed measured formation enthalpies by 0.05 eV per atom and volumes by 1.5% on average. Its competing phases and elements may have used any of our builds. Put on one zero, their energies agreed within 0.13 meV per atom in nine of ten, but about one magnetic run in fifty ended in another state."}, "notes": ["A learned potential took the relaxation's first steps, and DFT finished it. No distortion of lower symmetry was looked for, except any that an order of spins or orbitals brings, so the crystal may be unstable against one.", "The values with spin–orbit coupling rest on a further run, with no atom moved. All the others leave it out.", "The hull is built from a list of measured and predicted phases of these elements, in the same method. Most of those were relaxed by a learned potential and then loosely by DFT, which in a few left the potential's cell as it was.", "In our tests the cohesive energies of 22 transition metals missed by 0.4 eV per atom on average, and a compound carries its elements' errors in proportion.", "The states at the Fermi level are averaged over about 0.1 eV.", "A label such as Sc1 counts that element's sites, in the structure's order.", "The formation energy is relative to hcp Sc (ferromagnetic in r²SCAN, unlike the real metal; the moments lower that metal by about 40 meV per Sc atom), ferromagnetic fcc Ni and fcc Ir.", "Our list of phases has no other structure of this formula, so none was compared."], "structure": {"cell": {"a": 6.526, "c": 13.901}, "sites": [["Sc", "4c", 0, 0, 0], ["Sc", "16l", 0.1773, 0.6773, 0.1472], ["Ni", "8h", 0.3777, 0.8777, 0], ["Ir", "4a", 0, 0, 0.25]], "relaxed_in": "r²SCAN", "before_relaxation": {"source": "a calculated one from the Alexandria database", "space_group": "I4/mcm", "cell": {"a": 6.577, "c": 13.836}, "sites": [["Sc", "4c", 0, 0, 0], ["Sc", "16l", 0.1748, 0.6748, 0.1474], ["Ni", "8h", 0.3751, 0.8751, 0], ["Ir", "4a", 0, 0, 0.25]]}}, "values": {"formation_energy_eV_per_atom": -0.568, "energy_above_hull_meV_per_atom": 17, "cohesive_energy_eV_per_atom": 5.14, "band_gap_eV": 0.0, "states_at_fermi_level_per_eV_per_atom": 0.93, "unenhanced_sommerfeld_coefficient_mJ_per_K2_per_mol_of_atoms": 2.2, "density_g_per_cm3": 6.0, "volume_Å3_per_atom": 18.5, "magnetic_order": "none", "formation_energy_with_spin_orbit_eV_per_atom": -0.567, "band_gap_with_spin_orbit_eV": 0.0, "states_at_fermi_level_with_spin_orbit_per_eV_per_atom": 0.89, "dimensions_of_bonding": 3, "is_polar": false, "nearest_neighbours_Å": {"Ni–Ni": 2.26, "Sc–Ni": 2.59, "Sc–Ir": 2.8}, "neighbours": {"Sc1": "4 Ni at 2.59 Å and 8 Sc at 3.16 Å", "Sc2": "3 Ni (1 at 2.76 and 2 at 2.85 Å), 2 Ir at 2.80 Å and 10 Sc at 3.16 to 3.68 Å", "Ni": "1 Ni at 2.26 Å and 8 Sc (2 at 2.59, 2 at 2.76 and 4 at 2.85 Å)", "Ir": "8 Sc at 2.80 Å"}, "lowest_mixture_of_other_formulas": [{"formula": "ScNi", "space_group": "Pm-3m", "share_of_atoms": 0.462, "formation_energy_eV_per_atom": -0.466, "structure_is_from": "the Materials Project"}, {"formula": "Sc11Ir4", "space_group": "Fm-3m", "share_of_atoms": 0.433, "formation_energy_eV_per_atom": -0.746, "structure_is_from": "the Materials Project"}, {"formula": "Sc8Ni2Ir", "space_group": "C2/m", "share_of_atoms": 0.106, "formation_energy_eV_per_atom": -0.442, "structure_is_by_analogy": true}], "energy_above_that_mixture_meV_per_atom": 17}, "notes_on_the_results": {"notes": ["The relaxed crystal is itself among the listed phases, one from Alexandria.", "No lower state came from starting with parallel or opposed spins."]}, "run_times": {"relaxation_and_ground_state": ["The learned potential PET-OMat, first guess at the structure, which DFT may not use (16 atoms): 8 s on 4 vCPUs (Intel Xeon).", "r²SCAN single point, 14 runs (16 atoms): from 22 s (128 k-points, light settings) to 62 s (147 k-points, spin-polarised, light settings) on 4 vCPUs (Intel Xeon), summing to 11 min.", "r²SCAN single point, 6 runs (spin-polarised, light settings): from 18 s to 69 s (both of those: 16 atoms, 147 k-points) on 16 vCPUs (Intel Xeon), summing to 4.2 min.", "r²SCAN relaxation (16 atoms, 147 k-points, 6 steps): 21 s on 16 vCPUs (Intel Xeon).", "r²SCAN single point with band energies (16 atoms, 147 k-points, bands at 90 k-points): 13 s on 16 vCPUs (Intel Xeon).", "r²SCAN single point with density of states (16 atoms, 75 k-points, 600-point k-mesh for the density of states): 11 s on 16 vCPUs (Intel Xeon).", "r²SCAN+SOC single point with density of states (16 atoms, 75 k-points, 600-point k-mesh for the density of states): 66 s on 16 vCPUs (Intel Xeon).", "Together these used 2.4 vCPU-hours."]}}